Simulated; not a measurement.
{"series": "A radical breaks one of a surface atom's bonds (the etchant: F; the surface: Si(110), with one F on each top Si atom; the site: 1; the atom's end groups: F₂; the atom's bonds to the solid: 2; the atom that the radical attacks: the reacting one; the earlier steps: 1 × F₂; the kind of bond: one to the solid)", "what_changes": "the bond", "about": "These values are gathered from the members' own records, and the series may have further members that aren't given here. A pair of members is compared in the methods that have both. The methods disagree on it if two put it in opposite orders, each by more than any stated margin, and it's otherwise too close to tell if one is within that margin. Signs are counted likewise. A percentage is null where the mean size is within the margin. Agreement between methods doesn't show that they're right.", "quantities": [{"quantity": "the reaction energy, in eV", "methods_and_checks": [{"for": ["to *Si (a back bond)"], "about": "Plane-wave PAW DFT on slabs in VASP 6.6.1, with no zero-point terms. A learned potential proposed the structures, r²SCAN+rVV10 converged them, and any other method is a single point on those. For five abstractions of H from silanes and germane by H or Br atoms in the gas, whose measured activation energies are 0.03 to 0.22 eV, r²SCAN+rVV10 and HSE06-D3(BJ) gave no barrier, and CCSD(T) on r²SCAN+rVV10's paths was 67% too low, so all missed our mark. The highest step of one atom's removal didn't predict the measured activation energies of eight whole etches of Si and SiO₂, and missed our mark. Three of those, all by halogens or their atoms, had a stage for which no path to a stable product was found, and the other five were off by 0.8 eV on average (about 80%). These checks, and any counts of repeated searches, are from calculations in our DFT code, another code. The quickest 26 of 28 steps that were searched afresh in both codes had the same sort of outcome, though in one a search found only a part of the path. Their r²SCAN+rVV10 barriers and other energies differed by a mean 0.018 eV (under 2%), and by at most 0.05 eV but for two reaction energies (0.13 and 0.28 eV), whose searches probably found different products. The other 2 weren't compared. RPBE has no dispersion term, so can put a state that dispersion binds, as it does a large adsorbed molecule, far too high. The methods' agreement is therefore also counted without it. A value “on a cluster” is a hybrid's on the slab, corrected to the named method on a cluster that is cut from it, and so isn't independent of that hybrid's."}, {"for": ["to *SiF (a chain bond)"], "about": "Plane-wave PAW DFT on slabs in VASP 6.6.1, with no zero-point terms. A learned potential proposed the structures, r²SCAN+rVV10 converged them, and any other method is a single point on those. For five abstractions of H from silanes and germane by H or Br atoms in the gas, whose measured activation energies are 0.03 to 0.22 eV, r²SCAN+rVV10 and HSE06-D3(BJ) gave no barrier, and CCSD(T) on r²SCAN+rVV10's paths was 67% too low, so all missed our mark. The highest step of one atom's removal didn't predict the measured activation energies of eight whole etches of Si and SiO₂, and missed our mark. Three of those, all by halogens or their atoms, had a stage for which no path to a stable product was found, and the other five were off by 0.8 eV on average (about 80%). These checks, and any counts of repeated searches, are from calculations in our DFT code, another code. The quickest 26 of 28 steps that were searched afresh in both codes had the same sort of outcome, though in one a search found only a part of the path. Their r²SCAN+rVV10 barriers and other energies differed by a mean 0.018 eV (under 2%), and by at most 0.05 eV but for two reaction energies (0.13 and 0.28 eV), whose searches probably found different products. The other 2 weren't compared. RPBE has no dispersion term, so can put a state that dispersion binds, as it does a large adsorbed molecule, far too high. The methods' agreement is therefore also counted without it."}], "members": [{"member": "to *Si (a back bond)", "note": "Its own record lists a doubt. Earlier steps pressed their atoms into a tight place, and the value includes the relief of any strain there. It's to the lowest product found. The path's own is -4.21 eV in r²SCAN+rVV10.", "r²SCAN+rVV10": -4.67, "HSE06-D3(BJ)": -4.53, "rev-vdW-DF2": -4.78, "RPBE": -4.78}, {"member": "to *SiF (a chain bond)", "note": "Its own record lists a doubt. Earlier steps pressed their atoms into a tight place, and the value includes the relief of any strain there.", "r²SCAN+rVV10": -3.95, "HSE06-D3(BJ)": -3.73, "rev-vdW-DF2": -3.97, "RPBE": -3.33}], "agreement": {"margin": 0.03, "all methods but RPBE": {"on_each_member's_sign": {"agree": 2, "disagree": 0}, "on_each_pair's_order": {"agree": 1, "disagree": 0}}, "all methods": {"on_each_member's_sign": {"agree": 2, "disagree": 0}, "on_each_pair's_order": {"agree": 1, "disagree": 0}}, "HSE06-D3(BJ) against r²SCAN+rVV10": {"on_each_member's_sign": {"agree": 2, "disagree": 0}, "on_each_pair's_order": {"agree": 1, "disagree": 0}, "mean_difference": 0.18, "mean_absolute_difference_as_percent_of_the_mean_size": 4.2, "mean_absolute_difference_in_changes_between_members_as_percent_of_their_mean_size": 11.1}, "rev-vdW-DF2 against r²SCAN+rVV10": {"on_each_member's_sign": {"agree": 2, "disagree": 0}, "on_each_pair's_order": {"agree": 1, "disagree": 0}, "mean_difference": -0.065, "mean_absolute_difference_as_percent_of_the_mean_size": 1.5, "mean_absolute_difference_in_changes_between_members_as_percent_of_their_mean_size": 12.5}, "RPBE against r²SCAN+rVV10": {"on_each_member's_sign": {"agree": 2, "disagree": 0}, "on_each_pair's_order": {"agree": 1, "disagree": 0}, "mean_difference": 0.255, "mean_absolute_difference_as_percent_of_the_mean_size": 8.5, "mean_absolute_difference_in_changes_between_members_as_percent_of_their_mean_size": 101.4}}}]}